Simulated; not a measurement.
{"formula": "Mg2ZrCo9", "space_group": "R-3m", "property": "magnetic ground state among collinear orders", "method": {"name": "r²SCAN", "program": "dft", "known_error": "On metals of V to Ni other than oxides and halides in our tests, it told rightly whether a magnet has a net moment or is an antiferromagnet in 82 of 96, made strong magnets' net moments 14% too large on average, and gave moments to 13 of 22 that have no magnetic order. Its competing phases and elements may have used any of our builds. Put on one zero, their energies agreed within 0.13 meV per atom in nine of ten, but about one magnetic run in fifty ended in another state."}, "notes": ["The moments are spins alone, and a site's is that within a sphere whose radius is about 0.4 of its atom's shortest bond.", "A label such as Co1 counts that element's sites, in the structure's order.", "Moments that are too large can reverse the polarisation's sign, as they do in iron.", "r²SCAN puts the magnetic metals Cr, Fe and Co too low in energy beside many of their compounds, so one that has been made can seem unstable, most of all where that element is among its competing phases.", "In our tests r²SCAN made most magnetic metals' net moments too large, a few by over half. A weak moment can be several times too large, and even a large one may not be real."], "caution": "Some of these results are doubtful; see the notes after them.", "structure": {"cell": {"a": 4.807, "c": 23.432}, "sites": [["Mg", "6c", 0, 0, 0.1443], ["Zr", "3a", 0, 0, 0], ["Co", "3b", 0, 0, 0.5], ["Co", "6c", 0, 0, 0.3339], ["Co", "18h", 0.1651, 0.8349, 0.2497]], "relaxed_in": "r²SCAN", "starting_structure": "a calculated one from the Alexandria database"}, "values": {"magnetic_order": "ferromagnetic", "kind_of_order_is_decided_in_this_method": true, "net_moment_μB_per_formula_unit": 13.82, "magnetisation_T": 1.03, "site_moments_μB": {"Mg": -0.1, "Zr": -0.46, "Co1": 1.83, "Co2": 1.73, "Co3": 1.81}, "spin_polarisation_at_fermi_level_percent": -56, "list_of_orders": [{"order": "parallel spins", "energy_meV_per_magnetic_atom": 0}, {"order": "spins opposed in none of the Co1–Co3 pairs at 2.40 Å, half of the Co2–Co3 pairs at 2.40 Å and all of the Co1–Co2 pairs at 3.89 Å", "energy_meV_per_magnetic_atom": 75}, {"order": "spins opposed in none of the Co1–Co3 pairs at 2.40 Å, half of the Co2–Co3 pairs at 2.40 Å and none of the Co1–Co2 pairs at 3.89 Å", "energy_meV_per_magnetic_atom": 83}]}, "ground_state": {"method": "r²SCAN", "program": "dft", "energy_above_hull_meV_per_atom": 40}, "notes_on_the_results": {"notes": ["By their coarse meshes of k-points, the list's energies can be several meV off.", "The polarisation is averaged over about 0.1 eV, and is negative since it favours the minority spin.", "The opposed moments on Zr are too small to count in the order's name, and over 0.5 μB they would make it ferrimagnetic.", "This is the lowest state found from 15 collinear starts. The list's distances and energies, per Co, are from rougher runs with fewer k-points, on the structure relaxed from parallel spins. With the two compared states relaxed and with the full k-points, the best other state lies 67 meV per Co higher. The list leaves out further states, from +131 up."]}}